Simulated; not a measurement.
{"formula": "Cs2Sn(NH2)6", "space_group": "P-3", "property": "relaxed structure and formation energy", "method": {"name": "r²SCAN+rVV10", "program": "dft", "known_error": "On layered crystals in our tests, it missed measured formation enthalpies by 0.08 eV per atom and volumes by 1.9% on average. Its competing phases and elements may have used one too. Put on one zero, their energies agreed within 0.13 meV per atom in nine of ten, but about one magnetic run in fifty ended in another state."}, "notes": ["The values with spin–orbit coupling rest on a further run, with no atom moved. All the others leave it out.", "The hull is built from a list of measured and predicted phases of these elements, in the same method. Most of those were relaxed by a learned potential and then loosely by DFT, which in a few left the potential's cell as it was.", "The formation energy leaves out zero-point energy, which matters with so much hydrogen, and in our tests those of compounds rich in N–H bonds lay 0.06 to 0.19 eV per atom below their measured enthalpies.", "A label such as H1 counts that element's sites, in the structure's order.", "The formation energy is relative to bcc Cs, grey Sn, N₂ molecules and H₂ molecules.", "Our list of phases has no other structure of this formula, so none was compared.", "The gap in r²SCAN+rVV10 is typically 20 to 30% too narrow, by our tests."], "values": {"formation_energy_eV_per_atom": -0.399, "energy_above_hull_meV_per_atom": 0, "cohesive_energy_eV_per_atom": 3.34, "band_gap_eV": 3.37, "gap_is_direct": true, "least_direct_gap_eV": 3.37, "density_g_per_cm3": 3.52, "volume_Å3_per_atom": 10.81, "magnetic_order": "none", "formation_energy_with_spin_orbit_eV_per_atom": -0.398, "band_gap_with_spin_orbit_eV": 3.34, "least_direct_gap_with_spin_orbit_eV": 3.34, "dimensions_of_bonding": 2, "is_polar": false, "nearest_neighbours_Å": {"N–H": 1.02, "Sn–N": 2.19, "Cs–N": 3.14}, "neighbours": {"Cs": "12 N at 3.14 to 3.75 Å [distorted CsN₁₂ anticuboctahedron]", "Sn": "6 N at 2.19 Å [SnN₆ octahedron]", "N": "2 H at 1.02 Å (105° apart), 1 Sn at 2.19 Å and 4 Cs at 3.14 to 3.75 Å", "H1": "1 N at 1.02 Å, facing 1 N at 2.67 Å (N–H···N 156°)", "H2": "1 N at 1.02 Å, facing 1 N at 2.82 Å (N–H···N 159°, beyond van der Waals contact)"}, "lowest_mixture_of_other_formulas": [{"formula": "Cs(NH3)NH2", "space_group": "Pnma", "share_of_atoms": 0.696, "formation_energy_eV_per_atom": -0.427, "structure_is_from": "the Materials Project"}, {"formula": "NH3", "space_group": "P2_13", "share_of_atoms": 0.182, "formation_energy_eV_per_atom": -0.365, "structure_is_from": "the Materials Project"}, {"formula": "N2", "space_group": "P4_2/mnm", "share_of_atoms": 0.066, "formation_energy_eV_per_atom": -0.047, "structure_is_from": "the Materials Project"}, {"formula": "Cs4Sn23", "space_group": "Pm-3n", "share_of_atoms": 0.056, "formation_energy_eV_per_atom": -0.206, "structure_is_from": "the Materials Project"}], "energy_above_that_mixture_meV_per_atom": -21}, "structure": {"cell": {"a": 6.869, "c": 5.554}, "sites": [["Cs", "2d", "1/3", "2/3", 0.2402], ["Sn", "1a", 0, 0, 0], ["N", "6g", 0.1071, 0.3028, 0.7824], ["H", "6g", 0.0682, 0.2584, 0.6064], ["H", "6g", 0.1269, 0.7226, 0.7853]], "relaxed_in": "r²SCAN+rVV10", "before_relaxation": {"source": "a calculated one from the Materials Project", "space_group": "P-3", "cell": {"a": 7.036, "c": 6.002}, "sites": [["Cs", "2d", "1/3", "2/3", 0.2783], ["Sn", "1a", 0, 0, 0], ["N", "6g", 0.0997, 0.2971, 0.7931], ["H", "6g", 0.1085, 0.2579, 0.6299], ["H", "6g", 0.1443, 0.7395, 0.834]]}}, "notes_on_the_results": {"notes": ["DFT reaches this structure both by itself and after a learned potential has taken the relaxation's first steps. No distortion of lower symmetry was looked for, except any that an order of spins or orbitals brings, so the crystal may be unstable against one.", "The strongest bonds, judged by their lengths, form layers, and the shortest contact between those is H–H at 1.98 Å. Between atoms other than H it is N–N at 3.63 Å. The longer bonds between the layers, of which the shortest is Cs–N at 3.72 Å, would make it count as three-dimensional if all were about 0.1 Å shorter, so calling it layered says little about how firmly the layers hold.", "No moments survive from a start with parallel spins.", "The band gap is direct, at Γ."]}, "run_times": {"relaxation_and_ground_state": ["r²SCAN+rVV10 single point, 3 runs (21 atoms): from 6 s (4×4×4 k-mesh, spin-polarised) to 8 s (180 k-points) on 16 vCPUs (AMD EPYC), summing to 21 s.", "r²SCAN+rVV10 single point (21 atoms, 36 k-points): 7 s on 4 vCPUs (AMD EPYC).", "r²SCAN+rVV10 relaxation, 4 runs (21 atoms): from 4 s (36 k-points, 2 steps) to 19 s (4×4×4 k-mesh, 18 steps) on 16 vCPUs (AMD EPYC), summing to 47 s.", "r²SCAN+rVV10 single point with band energies (21 atoms, 4×4×4 k-mesh, bands at 62 k-points): 8 s on 16 vCPUs (AMD EPYC).", "r²SCAN+rVV10 single point with band energies (21 atoms, 4×4×4 k-mesh, bands at 3 k-points): 9 s on 4 vCPUs (AMD EPYC).", "r²SCAN+rVV10+SOC single point with band energies (21 atoms, 36 k-points, bands at 8 k-points): 8 s on 16 vCPUs (AMD EPYC).", "Together these used 23 vCPU-minutes."]}}